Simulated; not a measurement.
{"formula": "NpO2F2", "space_group": "R-3m", "property": "surface energy and band edges", "of": {"face": "(0 0 0 1)", "termination": "O, with NpF2 at 1.73 Å beneath it as cut"}, "method": {"name": "r²SCAN+rVV10 on a slab", "program": "dft", "known_error": "Magnets with a gap are untested, and on ten faces of other crystals ionisation energies were on average 0.8 eV too low in r²SCAN and 0.4 eV off in HSE06, and up to 1.7 and 1.1 too low."}, "notes": ["The slab was started in the crystal's magnetic order, and no other was tried at the face.", "Its f electrons can settle in other orbitals than the crystal's, which isn't checked directly. In our tests that moved a metal's surface energy by about 0.1 J/m², and made an oxide's far too high.", "Layers, chains or molecules can stay where the learned potential left them, with forces under the limit, so the outer atoms' moves are unsure.", "The moments are sizes, for each element's outermost atoms, however deep those lie. Each is within a sphere whose radius is about 0.4 of its atom's shortest bond, so a change in that bond at the face changes the value by that alone.", "The cut breaks no bond between nearest neighbours.", "The slab's atoms weren't shaken in DFT, so any distortion that orders the orbitals at the face may have been missed. In our tests with a U on six faces whose ions have a choice of orbitals, shaking lowered two surface energies, by 12 and 23%.", "The slab is bare and stoichiometric. A learned potential (PET-OMat) chose its cut and starting positions, from which r²SCAN+rVV10 relaxed it, with its middle held. A reconstruction may have been missed.", "The remaining notes are on the crystal's structure and ground state.", "A partly filled 5f shell has several states in r²SCAN, and a calculation can end in one that is up to 0.1 eV per atom above the lowest, with another gap and another ranking of the magnetic orders.", "The ground state's moments on neptunium are the spins alone, without the orbital moments that spin–orbit coupling brings. The real moments on neptunium, and their order, may be quite different, or they may vanish.", "r²SCAN puts the filled 5f levels of neptunium too high and the empty ones too low, so the real gap may be much wider than r²SCAN's, as it was by 1.5 to 2 eV in our tests of three dioxides.", "The ground state's two gaps alone don't show whether spin–orbit coupling has inverted the bands.", "With spin–orbit coupling a gap in r²SCAN+rVV10 is usually too narrow, unless the bands are inverted, so it needn't be nearer the real one than the gap without.", "r²SCAN+rVV10 can choose the wrong magnetic order, or give one to a crystal that really has none."], "caution": "Some of these results are doubtful; see the notes after them.", "values": {"surface_energy_J_per_m2": 0.11, "cleavage_energy_meV_per_A2": 13.1, "ionisation_energy_eV": 8.05, "electron_affinity_eV": 7.16, "gap_at_face_eV": 0.89, "tensile_surface_stress_averaged_over_directions_N_per_m": 0.1, "outer_atoms_move_out_from_slab_middle_A": {"O": 0.03}, "moment_within_spheres_of_topmost_atoms_μB": {"Np": 0.75}, "their_moment_within_spheres_in_the_crystal_μB": {"Np": 0.75}}, "structure": {"cell": {"a": 4.176, "c": 15.014}, "sites": [["Np", "3a", 0, 0, 0], ["O", "6c", 0, 0, 0.1151], ["F", "6c", 0, 0, 0.335]], "relaxed_in": "r²SCAN+rVV10", "starting_structure": "a calculated one from the Materials Project", "slab": {"atoms": 80, "thickness_A": 20.0, "surface_cell": {"a": 4.14, "b": 14.58, "gamma": 90.0}}}, "ground_state": {"method": "r²SCAN+rVV10", "program": "dft", "energy_above_hull_meV_per_atom": 11, "magnetic_order": "antiferromagnetic", "kind_of_order_is_decided_in_this_method": false}, "notes_on_the_results": {"notes": ["A calculation of the band edges in HSE06 failed.", "The values leave out spin–orbit coupling, which takes the crystal's gap from 0.89 to 0.49 eV, and can move both band edges. If it inverts the bands, the real face may have states that cross the gap.", "The remaining notes are on the crystal's structure and ground state.", "The crystal lies 11 meV per atom above another structure of this formula, one from the Materials Project in space group R-3m too, with much the same sites.", "The magnetic order is undecided, since the lowest states are too close to rank with confidence.", "The pattern of the opposed spins is in doubt, since the order that was lowest in rougher runs seems to lack a change of structure by which the ground state gained.", "In its magnetic order, a distortion strains the crystal by up to 0.8%, which is averaged out in the structure that is given."]}, "run_times": {"this_property": ["The learned potential PET-OMat, first guess at the structure, which DFT may not use (20 atoms): 11 s on 4 vCPUs (AMD EPYC).", "The learned potential PET-OMat, screening and relaxations of candidate slabs, 2 runs: 5.9 min (at most 96 atoms, 6 faces) and 7.5 min (at most 200 atoms, 8 faces) on 16 vCPUs (AMD EPYC).", "r²SCAN+rVV10 relaxation in a fixed cell, 2 runs (12 k-points, spin-polarised, cell with vacuum): 7.5 min (60 atoms, 5 steps) and 12 min (80 atoms, 2 steps) on 16 vCPUs (AMD EPYC).", "r²SCAN+rVV10 single point, 4 runs (spin-polarised): from 64 s (20 atoms, 98 k-points) to 8.4 min (80 atoms, 14 k-points, cell with vacuum) on 16 vCPUs (AMD EPYC), summing to 19 min.", "r²SCAN+rVV10 single point with band energies, 2 runs (spin-polarised): 42 s (20 atoms, 60 k-points, bands at 1 k-point) and 14 min (80 atoms, 14 k-points, bands at 21 k-points, cell with vacuum) on 16 vCPUs (AMD EPYC).", "r²SCAN+rVV10 single point with band energies (20 atoms, 24 k-points, bands at 1 k-point, spin-polarised): 1.7 min on 4 vCPUs (AMD EPYC).", "HSE06 single point with band energies, 2 runs (20 atoms, 24 k-points, bands at 2 k-points, spin-polarised): 3.7 to 4.8 min each on 16 vCPUs (AMD EPYC).", "PBEsol+U single point, 2 runs (20 atoms, 12 k-points, spin-polarised): 25 to 26 s each on 4 vCPUs (AMD EPYC).", "PBEsol+U search for the lowest filling of the orbitals (20 atoms, 12 k-points, spin-polarised, light settings): 91 s on 4 vCPUs (AMD EPYC).", "HSE06 single point, with its SCF unconverged, 2 runs (60 atoms, 8 k-points, spin-polarised, cell with vacuum): 13 to 22 min each on 32 vCPUs (AMD EPYC).", "Together these used 39 vCPU-hours."]}}